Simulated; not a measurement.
{"material": "amorphous SiO₂/largely crystalline HfO₂ with an oxide layer of 50% La and 50% Nb, at 10.9×10¹⁴ cations/cm²", "family": "thinner and thicker dipole layers between amorphous silica and largely crystalline hafnia", "design": {"dopant": "La", "codopant": "Nb", "share": 50, "cations": 12}, "added_cations_1e14_per_cm2": {"La": 5.44, "Nb": 5.44}, "method": "Learned potentials made this structure. NEP89 quenched the two films, and PET-MAD relaxed them, and then, with every mass set to 25 u, melted the middle of the stack at 5000 K, held it at 3200 K for 4.5 ps, cooled it to 1400 K in 9 ps and then to 100 K, and relaxed it. r²SCAN at 500 eV (PAW, Γ point, dipole correction) then relaxed it for up to 12 steps, towards 0.12 eV/Å. Atoms tagged 0 stayed where the potentials put them, and those tagged 2 moved as one body. The undoped stacks' and crystalline oxides' values were calculated beforehand in the DFT code, with the same PAW files. A threshold shift is the vacuum step of a blank, which is the same stack with a layer of HfO₂, less this stack's. The blank's layer has as many cations as this one. What HSE06 adds to the blank is taken from a blank with eight. No cell was tested for whether bonds still join the silica to the hafnia.", "check_against_measurements": "At this dose the method failed its check. With La, Al and Y, mean shifts from the blank were 0.37 V off, where predicting no shift gives 0.29, though the three came out in the measured order. From the stack with no layer, which wasn't the check's zero, they were 0.20 V off. The measured values were interpolated or scaled from other doses, and the other elements and quantities are unchecked at this one. Measured with La alone, in other stacks: −55 mV for each 10¹⁴/cm² (Suarez-Segovia et al., IEEE Electron Device Letters), and −0.35 V from a cap of unknown dose (Sato et al., VLSI Symposium 2008). No measured shift was compared for Nb.", "limits": "There is no silicon channel, gate metal or fixed charge, and the layer was put at the interface by hand. The potentials have no explicit long-range electrostatics. PET-MAD's energies favour large dipoles more than r²SCAN's do, so it probably exaggerates differences between layers. The slab's free faces can set its gap. The melt's height is fixed by an assumed volume for each oxide, which the added thickness mostly repeats.", "note": "This is one small glass. Its step scatters from glass to glass by 0.6 to 1.2 V, depending on the layer, so only the mean of many is a prediction. A state's shares are as the DFT code divides it among the atoms, and another division would give other shares.", "zero_of_the_shifts": "The blank only adds HfO₂ to HfO₂, which should shift nothing, yet its vacuum step lies 0.41 ± 0.05 V from that of the stack with no layer, for an unknown cause. So the zero of these shifts is unsure by about that much, and those from the blank were mostly more negative than the measured ones.", "threshold_shift_of_all_cells_V": {"mean": -0.447, "standard_error": 0.075, "cells": 128, "mean_from_the_stack_with_no_layer": -0.037}, "r2SCAN": {"vacuum_step_hafnia_less_silica_eV": -1.154, "slab_gap_eV": 3.135, "highest_filled_state_shares": {"Si": 0.0, "O": 0.95, "Hf": 0.03, "Nb": 0.0, "La": 0.02}, "lowest_empty_state_shares": {"Si": 0.01, "O": 0.31, "Hf": 0.01, "Nb": 0.66, "La": 0.01}, "threshold_shift_V": -0.109, "largest_force_left_eV_per_angstrom": 0.093, "dopants": {"La": {"effective_coordination_number": 5.78, "oxygen_bond_angstrom": 2.45, "share_of_its_oxygens_on_Si": 0.4, "share_of_its_oxygens_on_Hf": 0.53}, "Nb": {"effective_coordination_number": 4.57, "oxygen_bond_angstrom": 1.918, "share_of_its_oxygens_on_Si": 0.31, "share_of_its_oxygens_on_Hf": 0.42}}, "Si_O_Si_bridges": 39, "oxygens_on_one_Si": 18, "O_O_bonds": 0}, "structure_from_the_learned_potentials": {"cell_angstrom": [10.5, 10.5, 31.0], "elements": "Si Si O O Si O Si O Si Si O O O O O O Si O O Si O O Si O O O O O Si O O O O Si O O Si Si O O Si O Si Si O O Si Si O O O O O O Si O O O O O O O Si O O Si O Si Si O O Si O O O Hf Hf O Hf Hf O Hf Hf O O O O O O Hf O O O O O O O O O Hf Hf O O O Hf Hf O O O Hf O O O O Hf O Hf O O Hf Hf O Hf Hf Hf Hf O O O O O Hf O Hf O O O O O Hf O O O Hf O O O O O O Nb O O Nb O O La O O Nb O O O O O La Nb La O Nb La O La O La O Nb O O O", "tags": "101011110001111000100001101100000001100111100011101010011100011000010001112212221112122122111221222121121112122221211122121121211122221121211122111111111111111111111111111111111111", "positions_angstrom": [[8.828, 1.419, 13.826], [3.743, 7.962, 6.072], [8.716, 7.118, 14.939], [6.683, 7.696, 7.967], [7.184, 6.885, 15.484], [1.258, 7.711, 9.513], [5.707, 8.379, 11.103], [2.726, 5.638, 9.188], [7.82, 4.75, 7.125], [2.595, 2.684, 7.402], [5.491, 1.182, 6.239], [2.193, 2.362, 12.042], [6.249, 5.945, 14.496], [3.471, 0.469, 13.146], [6.029, 9.708, 10.17], [7.615, 5.301, 8.644], [2.109, 6.927, 8.382], [10.08, 1.79, 8.238], [6.157, 6.975, 10.335], [6.416, 6.373, 8.852], [4.412, 10.348, 8.201], [3.906, 3.559, 7.721], [4.159, 0.345, 6.664], [6.594, 8.373, 15.579], [4.131, 8.335, 11.474], [9.396, 4.462, 6.962], [4.751, 2.723, 12.452], [4.209, 1.062, 10.564], [6.806, 7.455, 6.356], [1.114, 6.364, 7.25], [6.284, 1.548, 8.735], [2.072, 2.208, 8.838], [2.573, 7.153, 5.22], [4.028, 4.717, 8.842], [5.128, 5.672, 8.189], [8.21, 2.38, 12.729], [10.484, 8.787, 9.261], [6.64, 1.864, 7.17], [7.368, 5.939, 6.1], [4.439, 5.344, 12.561], [0.567, 2.36, 11.974], [8.736, 6.063, 11.936], [2.587, 0.914, 16.608], [9.496, 8.738, 6.428], [3.752, 9.564, 5.772], [1.523, 3.654, 6.728], [3.668, 1.613, 12.003], [0.761, 1.252, 9.184], [4.56, 4.129, 10.248], [0.493, 5.216, 5.032], [6.529, 8.541, 12.492], [6.892, 3.44, 6.892], [8.395, 10.37, 13.821], [9.544, 8.254, 7.989], [1.056, 6.641, 5.658], [0.861, 10.153, 8.93], [0.043, 1.464, 13.312], [0.242, 1.466, 10.688], [3.296, 7.754, 7.637], [2.926, 1.389, 6.511], [8.011, 1.134, 6.772], [1.445, 0.5, 17.728], [5.18, 4.121, 11.746], [10.473, 7.84, 5.475], [5.292, 7.533, 5.74], [9.605, 1.288, 6.744], [10.063, 10.273, 6.362], [5.262, 0.438, 9.455], [0.107, 3.94, 6.024], [7.954, 8.522, 5.885], [10.096, 2.412, 5.636], [4.658, 5.76, 14.15], [2.813, 9.998, 15.77], [7.658, 4.993, 19.218], [1.966, 4.054, 24.151], [8.686, 0.553, 25.533], [3.803, 3.918, 21.84], [4.684, 7.559, 23.957], [3.439, 0.556, 25.542], [6.1, 2.305, 24.432], [7.208, 6.164, 16.92], [4.609, 0.62, 21.914], [1.544, 0.145, 14.098], [9.937, 4.058, 23.946], [8.247, 3.835, 21.613], [9.936, 0.556, 23.95], [4.735, 2.309, 25.909], [0.292, 2.3, 22.325], [4.685, 0.559, 23.954], [0.853, 5.806, 24.432], [5.95, 2.255, 22.333], [6.075, 9.439, 22.16], [10.381, 3.489, 19.979], [9.934, 7.557, 23.947], [1.965, 7.558, 24.152], [9.357, 1.839, 17.955], [9.983, 2.308, 25.906], [7.543, 9.306, 25.956], [7.542, 5.801, 25.961], [8.637, 6.605, 18.479], [6.1, 9.306, 24.434], [5.84, 0.361, 16.174], [7.255, 7.611, 19.78], [2.292, 2.306, 25.968], [2.301, 9.648, 19.872], [9.993, 0.412, 21.81], [1.862, 7.669, 20.879], [2.294, 9.306, 25.967], [3.464, 9.474, 21.53], [3.438, 7.556, 25.544], [7.215, 0.555, 24.141], [4.685, 4.063, 23.957], [1.965, 0.556, 24.154], [9.726, 5.442, 17.122], [0.852, 2.305, 24.436], [3.242, 2.01, 21.93], [6.878, 2.622, 20.515], [5.819, 6.16, 22.221], [9.984, 9.302, 25.907], [8.689, 7.552, 25.533], [6.121, 5.955, 20.309], [7.542, 2.303, 25.955], [7.224, 9.621, 20.473], [3.871, 7.365, 21.962], [0.851, 9.305, 24.435], [10.482, 7.621, 21.643], [7.215, 4.056, 24.142], [8.946, 4.566, 14.436], [4.351, 6.811, 20.073], [5.359, 4.034, 20.495], [7.212, 7.554, 24.149], [3.438, 4.055, 25.543], [9.984, 5.803, 25.904], [8.688, 4.053, 25.531], [10.064, 6.696, 19.886], [0.407, 6.486, 13.505], [4.735, 5.806, 25.918], [1.0, 7.26, 16.013], [2.292, 5.806, 25.963], [5.42, 0.808, 18.081], [0.747, 9.406, 22.363], [9.541, 8.497, 17.599], [4.737, 9.308, 25.913], [6.098, 5.803, 24.44], [8.606, 1.911, 15.353], [3.798, 10.347, 18.859], [3.26, 5.026, 17.421], [6.758, 4.322, 11.829], [0.273, 5.679, 22.267], [9.054, 9.087, 21.227], [8.563, 4.396, 12.555], [8.296, 1.019, 20.884], [1.826, 8.373, 18.389], [10.032, 3.963, 21.79], [4.107, 4.447, 14.968], [1.258, 9.108, 12.963], [4.994, 9.381, 14.315], [5.768, 0.846, 20.262], [9.656, 8.855, 10.595], [0.434, 2.072, 18.754], [3.073, 5.725, 22.498], [3.741, 1.96, 17.123], [7.001, 10.036, 18.49], [3.848, 7.153, 14.244], [0.157, 10.001, 15.487], [8.088, 10.194, 16.346], [0.735, 8.814, 16.89], [2.336, 7.242, 12.188], [0.779, 0.586, 20.18], [2.799, 3.792, 16.23], [8.986, 8.333, 12.666], [10.371, 3.802, 11.956], [8.015, 3.666, 16.916], [2.469, 4.16, 20.451], [1.881, 5.793, 19.196], [6.583, 2.463, 18.43], [10.384, 5.821, 15.115], [1.314, 4.561, 15.328], [1.991, 1.859, 15.405], [1.376, 3.234, 17.719]]}, "structure_after_r2SCAN": {"cell_angstrom": [10.5, 10.5, 31.0], "elements": "Si Si O O Si O Si O Si Si O O O O O O Si O O Si O O Si O O O O O Si O O O O Si O O Si Si O O Si O Si Si O O Si Si O O O O O O Si O O O O O O O Si O O Si O Si Si O O Si O O O Hf Hf O Hf Hf O Hf Hf O O O O O O Hf O O O O O O O O O Hf Hf O O O Hf Hf O O O Hf O O O O Hf O Hf O O Hf Hf O Hf Hf Hf Hf O O O O O Hf O Hf O O O O O Hf O O O Hf O O O O O O Nb O O Nb O O La O O Nb O O O O O La Nb La O Nb La O La O La O Nb O O O", "tags": "101011110001111000100001101100000001100111100011101010011100011000010001112212221112122122111221222121121112122221211122121121211122221121211122111111111111111111111111111111111111", "positions_angstrom": [[9.03, 1.389, 13.7], [3.743, 7.962, 6.072], [9.047, 7.062, 14.903], [6.683, 7.696, 7.967], [7.511, 6.838, 15.435], [1.268, 7.723, 9.502], [5.907, 8.406, 11.094], [2.734, 5.646, 9.2], [7.82, 4.75, 7.125], [2.595, 2.684, 7.402], [5.491, 1.182, 6.239], [2.351, 2.305, 12.016], [6.592, 5.903, 14.417], [3.719, 0.447, 13.101], [6.145, 9.695, 10.094], [7.615, 5.301, 8.644], [2.109, 6.927, 8.382], [10.08, 1.79, 8.238], [6.184, 6.962, 10.335], [6.416, 6.373, 8.852], [4.412, 10.348, 8.201], [3.906, 3.559, 7.721], [4.159, 0.345, 6.664], [6.921, 8.322, 15.52], [4.37, 8.449, 11.599], [9.396, 4.462, 6.962], [4.926, 2.722, 12.401], [4.295, 1.045, 10.528], [6.806, 7.455, 6.356], [1.114, 6.364, 7.25], [6.284, 1.548, 8.735], [2.072, 2.208, 8.838], [2.573, 7.153, 5.22], [4.028, 4.717, 8.842], [5.128, 5.672, 8.189], [8.421, 2.34, 12.588], [10.51, 8.804, 9.232], [6.64, 1.864, 7.17], [7.368, 5.939, 6.1], [4.7, 5.35, 12.526], [0.731, 2.332, 11.925], [8.956, 6.028, 11.862], [2.92, 0.846, 16.436], [9.496, 8.738, 6.428], [3.752, 9.564, 5.772], [1.523, 3.654, 6.728], [3.843, 1.602, 11.976], [0.78, 1.231, 9.155], [4.608, 4.137, 10.235], [0.493, 5.216, 5.032], [6.83, 8.541, 12.41], [6.892, 3.44, 6.892], [8.618, 10.337, 13.729], [9.544, 8.254, 7.989], [1.056, 6.641, 5.658], [0.9, 10.145, 8.85], [0.239, 1.441, 13.269], [0.336, 1.414, 10.678], [3.296, 7.754, 7.637], [2.926, 1.389, 6.511], [8.011, 1.134, 6.772], [1.805, 0.378, 17.549], [5.365, 4.108, 11.676], [10.473, 7.84, 5.475], [5.292, 7.533, 5.74], [9.605, 1.288, 6.744], [10.063, 10.273, 6.362], [5.316, 0.408, 9.43], [0.107, 3.94, 6.024], [7.954, 8.522, 5.885], [10.096, 2.412, 5.636], [4.985, 5.746, 14.11], [3.135, 9.935, 15.598], [8.033, 4.905, 19.166], [2.488, 4.086, 23.964], [9.208, 0.585, 25.346], [4.101, 3.981, 21.749], [5.206, 7.591, 23.771], [3.961, 0.588, 25.356], [6.622, 2.337, 24.246], [7.542, 6.099, 16.866], [5.095, 0.648, 21.734], [1.792, 0.107, 13.966], [10.459, 4.09, 23.76], [8.898, 3.777, 21.451], [10.458, 0.588, 23.764], [5.257, 2.341, 25.722], [0.844, 2.296, 22.136], [5.207, 0.591, 23.768], [1.375, 5.838, 24.246], [6.518, 2.236, 22.169], [6.546, 9.469, 21.987], [10.659, 3.313, 19.689], [10.456, 7.589, 23.761], [2.487, 7.59, 23.966], [9.668, 1.612, 17.683], [10.505, 2.34, 25.72], [8.065, 9.338, 25.77], [8.065, 5.833, 25.775], [9.035, 6.527, 18.395], [6.622, 9.338, 24.248], [6.182, 0.351, 16.067], [7.673, 7.579, 19.618], [2.814, 2.338, 25.781], [2.696, 9.625, 19.812], [10.427, 0.442, 21.645], [2.31, 7.656, 20.766], [2.816, 9.338, 25.78], [3.91, 9.493, 21.451], [3.96, 7.588, 25.358], [7.737, 0.587, 23.954], [5.207, 4.095, 23.77], [2.487, 0.588, 23.968], [10.073, 5.37, 16.997], [1.374, 2.337, 24.249], [3.73, 2.048, 21.804], [7.371, 2.702, 20.387], [6.309, 6.231, 22.028], [10.506, 9.334, 25.72], [9.211, 7.584, 25.347], [6.485, 5.951, 20.135], [8.064, 2.335, 25.769], [7.68, 9.643, 20.305], [4.33, 7.418, 21.834], [1.373, 9.337, 24.249], [10.914, 7.628, 21.504], [7.737, 4.088, 23.956], [9.25, 4.525, 14.327], [4.689, 6.775, 19.922], [5.678, 4.036, 20.422], [7.734, 7.586, 23.962], [3.96, 4.087, 25.357], [10.506, 5.835, 25.717], [9.21, 4.085, 25.345], [10.508, 6.601, 19.762], [0.716, 6.465, 13.435], [5.257, 5.838, 25.732], [1.338, 7.184, 15.96], [2.814, 5.838, 25.777], [5.788, 0.81, 17.975], [1.21, 9.441, 22.159], [9.911, 8.424, 17.549], [5.259, 9.34, 25.726], [6.62, 5.835, 24.253], [8.803, 1.897, 15.21], [4.184, 10.377, 18.845], [3.633, 4.83, 17.405], [6.947, 4.277, 11.69], [0.727, 5.74, 22.161], [9.496, 9.092, 21.07], [8.76, 4.363, 12.46], [8.75, 1.013, 20.661], [2.221, 8.351, 18.298], [10.71, 3.975, 21.517], [4.456, 4.423, 14.916], [1.47, 9.091, 12.818], [5.34, 9.382, 14.249], [6.244, 0.884, 20.105], [9.67, 8.948, 10.545], [0.721, 1.932, 18.525], [3.562, 5.807, 22.469], [4.08, 1.874, 16.966], [7.34, 9.996, 18.342], [4.181, 7.134, 14.243], [0.46, 9.91, 15.383], [8.448, 10.155, 16.252], [1.09, 8.765, 16.807], [2.644, 7.199, 12.192], [1.183, 0.555, 20.002], [3.134, 3.692, 16.12], [9.287, 8.291, 12.641], [10.573, 3.788, 11.869], [8.337, 3.602, 16.771], [2.42, 4.262, 20.677], [2.336, 5.877, 19.054], [6.945, 2.481, 18.289], [10.702, 5.743, 15.033], [1.661, 4.513, 15.224], [2.308, 1.81, 15.257], [1.696, 3.094, 17.52]]}, "run_times": ["melt and quench of 2 cells with the learned potential PET-MAD, 64 runs (180 atoms): 2,250 to 5,180 s each on 4 vCPUs (AMD EPYC, Intel Xeon).", "r²SCAN relaxation, 128 runs (180 atoms): 137 to 967 s each on 16 vCPUs (AMD EPYC, Intel Xeon).", "HSE06 single point, 4 runs (180 atoms): 591 to 1,078 s each on 16 vCPUs (AMD EPYC, Intel Xeon)."]}